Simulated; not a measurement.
{"formula": "KSbSe2", "space_group": "P-1", "property": "an insulator's quasiparticle gap, as photoemission measures it", "method": {"name": "G₀W₀, starting from the crystal as relaxed in r²SCAN+rVV10", "program": "dft", "settings": {"start": "r²SCAN"}, "as_run": ["G₀W₀ from r²SCAN, by the DFT code, on the structure that r²SCAN+rVV10 relaxed in the DFT code, with the screening's full dependence on frequency and without spin–orbit coupling or phonons."], "by_quantity": ["band gap, least direct gap: G₀W₀ from r²SCAN"], "in_general": "One step of many-body perturbation theory corrects a starting functional's band edges for screened exchange and correlation. Excitons, phonons and spin–orbit coupling, which usually lower absorption edges, are left out. Started from r²SCAN it averaged 0.1 eV above 24 simple solids' measured gaps, and started from HSE06 0.3, scattering by 0.2. From r²SCAN, shallow filled d levels left gaps too narrow, by 1.4 eV in CuCl and 0.5 in ZnO, probably partly because our basis is incomplete. The DFT code calculates the quasiparticle levels. Our own scripts extrapolate them in plane waves and k-points, interpolate the corrections onto the crystal's denser bands, and for heavy atoms may estimate spin–orbit coupling from its effect in r²SCAN."}, "notes": ["G₀W₀ from r²SCAN, by the DFT code, on the structure that r²SCAN+rVV10 relaxed in the DFT code, with the screening's full dependence on frequency and without spin–orbit coupling or phonons."], "caution": "Some of these results are doubtful; see the notes after them.", "structure": {"cell": {"a": 6.435, "b": 6.435, "c": 12.427, "alpha": 99.34, "beta": 99.13, "gamma": 103.32}, "sites": [["K", "2i", 0.063, 0.3236, 0.1538], ["K", "2i", 0.4125, 0.7244, 0.5868], ["Sb", "2i", 0.0772, 0.1989, 0.65], ["Sb", "2i", 0.4897, 0.7742, 0.087], ["Se", "2i", 0.0681, 0.216, 0.4066], ["Se", "2i", 0.1009, 0.2142, 0.8796], ["Se", "2i", 0.4757, 0.8155, 0.8628], ["Se", "2i", 0.493, 0.2524, 0.6753]], "relaxed_in": "r²SCAN+rVV10", "starting_structure": "a measured one from the Crystallography Open Database"}, "values": {"band_gap_by_G₀W₀_from_r²SCAN_in_eV": 2.45, "least_direct_gap_by_G₀W₀_from_r²SCAN_in_eV": 2.49, "excess_of_the_least_direct_gap_over_the_band_gap_by_G₀W₀_from_r²SCAN_in_eV": 0.05}, "notes_on_the_results": {"notes": ["Band gap by G₀W₀: 2.45 eV, indirect, from the zone-boundary point k = (0.5, −0.5, 0) to a point near k = (−0.48, 0.2, 0.29). The least direct gap is 2.49 eV, at the zone-boundary point k = (0.5, −0.5, 0). Other k-points, in another valley or along a flat band, lie so near an edge in energy that whether the gap is direct is too close to tell. Taken at face value, the valence band is 0.01 eV lower at the zone-boundary point k = (0.5, 0, 0) than at the zone-boundary point k = (0.5, −0.5, 0), and the conduction band is 0.05 eV higher at the zone-boundary point k = (0.5, −0.5, 0) than at a point near k = (−0.48, 0.2, 0.29). In r²SCAN+rVV10 the valence-band top is at the zone-boundary point k = (0, 0.5, 0), where G₀W₀'s band is too near its own top to tell which is higher. Here k is in the reciprocal axes of the conventional cell.", "In r²SCAN without rVV10, G₀W₀'s two edge states lie 1.70 eV apart. With bare exact exchange in place of r²SCAN's exchange and correlation they would lie 6.9 eV apart, so screening takes back 4.4 eV. The quasiparticles' weights Z are 0.75 at the top and 0.78 at the bottom.", "Convergence: 16 k-points, with the screening and the empty bands cut off at 100 eV, give an unconverged 2.33 eV. Extrapolating the mesh, from 4 and 16 points, changes that by −0.02 eV. Extrapolating the basis, by runs with harder PAW files and cutoffs of up to 260 eV on a coarser mesh, and by a remainder that is fitted to higher cutoffs in small cells, changes it by +0.13 eV. An edge lies between the mesh's points, where the correction is interpolated. The numerical error is about ±0.07 eV, mostly from the basis.", "Spin–orbit coupling narrows r²SCAN's gap by 0.04 eV, and with its effect on each edge G₀W₀ would give about 2.41 eV."], "on_the_method": {"caveats": ["An edge lies between the mesh's points, where the correction is interpolated. The numerical error is about ±0.07 eV, mostly from the basis."], "uncertainty_of_the_calculation": {"band gap": "0.07 eV"}}}, "run_times": {"this_calculation": ["G₀W₀@r²SCAN quasiparticle energies with their ground state, 3 runs (16 atoms): from 51 s (2 k-points, 1,210 bands, 100 eV screening cutoff) to 90 s (4 k-points, 1,210 bands, 100 eV screening cutoff) on 4 vCPUs (Intel Xeon), summing to 3.8 min.", "G₀W₀@r²SCAN quasiparticle energies with their ground state, 2 runs (16 atoms): 34 s (16 k-points, 1,210 bands, 100 eV screening cutoff) and 56 s (2 k-points, 4,729 bands, 260 eV screening cutoff) on 60 vCPUs (AMD EPYC).", "G₀W₀@r²SCAN quasiparticle energies with their ground state (16 atoms, 2 k-points, 2,452 bands, 165 eV screening cutoff): 30 s on 16 vCPUs (AMD EPYC).", "r²SCAN+rVV10 single point with band energies, 2 runs (16 atoms, 24 k-points): 11 s (bands at 4 k-points) and 15 s (bands at 6 k-points) on 4 vCPUs.", "r²SCAN single point, 2 runs (16 atoms): 10 s (24 k-points) and 1.7 min (100 k-points) on 4 vCPUs (Intel Xeon).", "r²SCAN single point with band energies, 2 runs (16 atoms, 24 k-points): 18 s (bands at 90 k-points) and 21 s (bands at 108 k-points) on 16 vCPUs (Intel Xeon).", "r²SCAN single point with band energies, 2 runs (16 atoms, 24 k-points): 19 s (bands at 4 k-points) and 48 s (bands at 45 k-points) on 4 vCPUs (Intel Xeon Platinum 8488C).", "r²SCAN+SOC single point with band energies (16 atoms, 24 k-points, with a search for the band edges over many further k-points): 4.0 min on 16 vCPUs (Intel Xeon).", "Together these used 3.3 vCPU-hours."]}}